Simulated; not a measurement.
{"formula": "CuBO2", "space_group": "I-42d", "property": "point defect", "of": {"defect": "interstitial Cu"}, "method": {"name": "r²SCAN supercell at one k-point, searched from several starting structures in PBEsol, corrected for its size, and set against HSE06's band edges", "program": "VASP 6.6.1, with our DFT code for the band edges and the permittivity, and pydefect 0.10.1 for the correction"}, "notes": ["Charges from +3 to −1 were calculated, in a supercell of 104 atoms whose images lie 9.7 Å apart. There, at one mean-value k-point, away from Γ, VASP relaxed ten defect structures with PBEsol, and then, with r²SCAN, the best at each charge that the defect held. A relaxation stops, often at its first step in the second functional, once it is predicted to gain under 4 meV more in the first or 8 meV in the second, and that gain is counted. One that runs out of steps may have up to 50 meV left. The size correction (after Kumagai and Oba) uses a static permittivity of 9.9 to 11.2 by axis.", "Only its likeliest places were calculated, so a lower one may have been missed. Only the nearest neighbours are listed, so longer bonds may be left out.", "The remaining notes are on the crystal's structure and ground state.", "r²SCAN binds monovalent Cu in oxides too weakly against divalent Cu and the metal, by about 0.1 eV for each Cu atom in our test against measurement. So it makes Cu₂O unstable against CuO and Cu, though the real one is stable.", "r²SCAN puts Cu's and Ag's filled d levels too high, so such a compound's gap is typically 0.8 to 1.5 eV too narrow, and can close."], "caution": "Some of these results are doubtful; see the notes after them.", "values": {"stable_charges": null, "transition_levels": null, "formation_energy_with_fermi_level_at_valence_band_top_eV": null, "formation_energy_with_fermi_level_in_mid_gap_eV": null}, "structure": {"cell": {"a": 4.326, "c": 6.856}, "sites": [["Cu", "4a", 0, 0, 0], ["B", "4b", 0, 0, 0.5], ["O", "8d", 0.3694, 0.25, 0.125]], "relaxed_in": "r²SCAN", "starting_structure": "a guess, made by putting other elements into a known structure and scaling its cell"}, "ground_state": {"method": "r²SCAN", "program": "our DFT code", "energy_above_hull_meV_per_atom": 232, "magnetic_order": "none"}, "notes_on_the_results": {"notes": ["The band edges are HSE06's, by our DFT code, 2.9 eV apart. Aligned by the mean electrostatic potential, HSE06's valence-band top lies 1.43 eV below r²SCAN's, and its conduction-band bottom 0.35 eV above r²SCAN's, whose gap is 1.12 eV with the supercell's settings. Unless it is said below, a deep level stays put while those edges move, so its depth changes by that edge's shift.", "The defect's levels aren't settled, since at a charge of 0 a run didn't finish or didn't settle.", "The study goes on without counting those runs of the defect, so none of the numbers below is settled. That leaves no calculated state at a charge of 0, though one there may be stable. It may lie far lower, so any formation energy below may be far too high, and any charge beyond those that were calculated is a guess. As the Fermi level rises through the gap, the defect's charge goes from +1 to 0. (+1/0) isn't settled: at a charge of 0, a state that holds its electron may be missing. It isn't known whether the defect can turn negative.", "At a charge of +1, it has 2 O at 1.83 to 1.85 Å and 1 Cu at 2.18 Å, and one Cu atom has moved 1.1 Å away from it.", "Formation energy, not settled: 4.98 eV with the Fermi level in mid-gap (3.53 eV at the valence-band top and 6.37 eV or less at the conduction-band bottom), under the conditions of growth that favour the defect most, with a chemical potential, counted from the element at 0 K, of 0.00 eV for Cu, in equilibrium with elemental Cu. These energies put the crystal 232 meV per atom above its competing phases of other formulas, so it is taken as level with them, which narrows the chemical potentials' range or fixes them.", "At a charge of 0 at least one starting structure didn't settle, or rearranged the whole cell, and is left out. Where Cu has a partly filled d or f shell, its levels are less sure, since r²SCAN misplaces such a shell.", "These further numbers aren't settled. With a calculated band mass of 0.53 free-electron masses, a hydrogen-like model would bind the electron at a charge of 0 by roughly 0.068 eV."], "on_the_method": {"known_error": "This sort of defect wasn't checked systematically, but donors' levels deeper than 0.1 eV were 0.4 eV from measured ones on average, and anion vacancies' 0.6 eV; formation energies were 0.5 eV off for Schottky and Frenkel pairs, nearly all in halides, and a like calculation of neutral oxygen vacancies was 0.8 eV off."}}, "run_times": {"this_property": ["Our DFT code, r²SCAN single point (8 atoms, 128 k-points): 5 s on 4 vCPUs (AMD EPYC).", "Our DFT code, HSE06 single point with band energies (8 atoms, 245 k-points, bands at 1 k-point): 13 min on 16 vCPUs (AMD EPYC).", "Our DFT code, r²SCAN single point with band energies (8 atoms, 7×7×7 k-mesh, bands at 4 k-points): 8 s on 4 vCPUs (AMD EPYC).", "Our DFT code, r²SCAN DFPT Γ-point phonons, permittivity and Born charges with their ground state (8 atoms, 7×7×7 k-mesh, further k-points of its own for the field's response): 22 s on 16 vCPUs (AMD EPYC).", "pydefect, finite-size charge corrections, 10 runs: 1 to 3 s each on 4 vCPUs, summing to 25 s.", "Its runs, timed or not, include those on the perfect crystal, and any on an element, but not those behind its hull of competing phases."]}}